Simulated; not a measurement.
{"formula": "Ag6Br5F", "space_group": "P3m1", "property": "refractive index and optical absorption", "method": {"name": "r²SCAN+rVV10 by independent particles, moved to HSE06's gap, without excitons, local fields, phonons or spin–orbit coupling", "program": "dft", "known_error": "In our tests on 54 crystals with direct gaps over 1.2 eV, it missed the refractive index measured below the gap by 3% on average, while Abbe numbers were about a quarter too high, and absorption near the edge was often only half the measured."}, "notes": ["The onsets share the error of HSE06's gap. In our tests on 80 compounds of Cu or Ag, HSE06 missed the measured gap by 0.35 eV on average, and was usually too narrow.", "The remaining notes are on the crystal's structure and ground state.", "r²SCAN+rVV10 puts Cu's and Ag's filled d levels too high, so such a compound's gap is typically 1 to 2 eV too narrow, and can close."], "caution": "Some of these results are doubtful; see the notes after them.", "values": {"refractive_index_at_long_wavelengths": 2.06, "electronic_permittivity": 4.24, "refractive_index_at_589_nm": 2.18, "refractive_index_at_589_nm_by_polarisation": {"across c": 2.11, "along c": 2.32}, "birefringence_at_long_wavelengths": 0.125, "birefringence_at_589_nm": 0.212, "abbe_number": null, "onset_of_direct_absorption_at_1_per_μm_eV": 2.3, "onset_above_band_gap_eV": 0.55, "onset_of_direct_absorption_at_10_per_μm_eV": 3.95, "direct_absorption_at_589_nm_per_μm": 0.37, "efficiency_of_an_ideal_solar_cell_0.5_μm_thick_by_direct_absorption_percent": 16.0}, "structure": {"cell": {"a": 4.275, "c": 19.104}, "sites": [["Ag", "1a", 0, 0, 0], ["Ag", "1a", 0, 0, 0.2912], ["Ag", "1a", 0, 0, 0.6446], ["Ag", "1b", "1/3", "2/3", 0.0876], ["Ag", "1b", "1/3", "2/3", 0.7299], ["Ag", "1c", "2/3", "1/3", 0.3866], ["Br", "1a", 0, 0, 0.147], ["Br", "1a", 0, 0, 0.4368], ["Br", "1a", 0, 0, 0.791], ["Br", "1b", "1/3", "2/3", 0.5855], ["Br", "1b", "1/3", "2/3", 0.9425], ["F", "1c", "2/3", "1/3", 0.2662]], "relaxed_in": "r²SCAN+rVV10", "starting_structure": "a calculated one, made by putting other elements into a structure from the Materials Project or the Crystallography Open Database and relaxing it with the learned potential PET-OMat"}, "ground_state": {"method": "r²SCAN+rVV10", "program": "dft", "energy_above_hull_meV_per_atom": 99, "magnetic_order": "none"}, "notes_on_the_results": {"notes": ["Every transition is moved up by 0.94 eV, which makes the least direct gap 1.75 eV, as in HSE06. That is also its band gap.", "The transition across r²SCAN+rVV10's least direct gap, at Γ, is weak: its Kane energy 2|p|²/m is 0.14 eV, as a mean over polarisations (0.22 across c and 0.00 along c). That is summed over the 2 transitions within about 0.03 eV of the lowest. No transition at that point up to 3.0 eV higher has a mean Kane energy of 1 eV.", "Direct absorption that is under 1 per μm, but can still matter in a thick piece, begins at the least direct gap of 1.75 eV.", "Some polarisation reaches 1 per μm at 2.24 eV, and at 2.42 eV all of them do, a spread of 0.18 eV. By axis, it is first reached at 2.42 eV across c and 2.24 eV along c.", "Up to 9 eV, the mean ε₂, smoothed by 0.1 eV, has a peak of 5.7 at 7.9 eV.", "Light of 589 nm lies above the direct gap, so the index there is the real part of a complex one, which we haven't tested and which can change fast with the wavelength. The mean index rises by 0.1262 from 656 to 486 nm, for an Abbe number of 9.4, which doesn't count, since the crystal absorbs at or near those wavelengths.", "Sunlight (AM1.5G) offers 21.1 mA/cm² above the band gap of 1.75 eV, of which a film 500 nm thick on a mirror, with no reflection at its front, absorbs 12.1. With only the radiative loss of a perfect absorber with that gap, a film's efficiency would be 16.0%. That is as uncertain as the absorption near the edge.", "The shift exceeds the gap that it corrects, so the strength of the absorption near the edge is uncertain. Local fields would lower the index and the absorption most for light polarised perpendicular to its layers. In our tests on four layered semiconductors, that index less the one within the layers was 0.2 to 0.6 too high, so a large birefringence may be half the real one, and a small one many times too small or of the wrong sign.", "Spin–orbit coupling, which is left out, narrows the band gap by 0.05 eV, and may move the onsets by as much.", "The remaining notes are on the crystal's structure and ground state.", "The crystal's relaxation moved far from the starting structure."]}, "run_times": {"this_property": ["HSE06 single point with band energies (12 atoms, 98 k-points, bands at 1 k-point): 1.9 min on 16 vCPUs (Intel Xeon).", "r²SCAN+rVV10 single point with independent-particle optics (12 atoms, 144 k-points, 134 bands, k·p interpolation between the k-points): 82 s on 4 vCPUs (Intel Xeon).", "r²SCAN+rVV10 single point with independent-particle optics (12 atoms, 144 k-points, 1 k-point for the optics, 19 empty bands): 83 s on 4 vCPUs (Intel Xeon).", "Together these used 41 vCPU-minutes."]}}